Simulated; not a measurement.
{"formula": "LiPbPaS4", "space_group": "Imma", "property": "refractive index and optical absorption", "method": {"name": "r²SCAN+rVV10 by independent particles, moved to HSE06's gap, without excitons, local fields, phonons or spin–orbit coupling", "program": "dft", "known_error": "In our tests on 54 crystals with direct gaps over 1.2 eV, it missed the refractive index measured below the gap by 3% on average, while Abbe numbers were about a quarter too high, and absorption near the edge was often only half the measured."}, "notes": ["If p, d or f levels of Pb and Pa form a band edge, spin–orbit coupling mixes them, which can brighten a weak or forbidden transition, though not one that parity forbids, and can shrink the spread between polarisations. r²SCAN+rVV10 misplaces the f levels of Pa, so the transitions from or to them are unreliable.", "The onsets share the error of HSE06's gap. In our three tests on gaps that end in an empty f level, HSE06 without spin–orbit coupling lay 0 to 1.1 eV above the measured optical gap.", "Coordinates of k are in the reciprocal axes of the conventional cell.", "The remaining notes are on the crystal's structure and ground state.", "Few compounds of Pa have been made, so a missing competing phase is likelier than usual.", "Without spin–orbit coupling, the gap in r²SCAN+rVV10 of a compound of Pb, Bi or Po can be far wider than the real one, as it is in PbTe and Bi₂Te₃.", "With spin–orbit coupling a gap in r²SCAN+rVV10 is usually too narrow, so it needn't be nearer the real one than the gap without."], "caution": "Some of these results are doubtful; see the notes after them.", "structure": {"cell": {"a": 7.831, "b": 8.128, "c": 11.684}, "sites": [["Li", "4e", 0, 0.25, 0.6433], ["Pb", "4c", 0.25, 0.25, 0.25], ["Pa", "4a", 0, 0, 0], ["S", "8h", 0, 0.011, 0.7799], ["S", "8i", 0.2281, 0.25, 0.9999]], "relaxed_in": "r²SCAN+rVV10", "starting_structure": "a calculated one from the Alexandria database"}, "values": {"refractive_index_at_long_wavelengths": 2.47, "electronic_permittivity": 6.1, "refractive_index_at_589_nm": 2.67, "refractive_index_at_589_nm_by_polarisation": {"along a": 2.51, "along b": 2.74, "along c": 2.76}, "birefringence_at_long_wavelengths": 0.197, "birefringence_at_589_nm": 0.245, "abbe_number": null, "onset_of_direct_absorption_at_1_per_μm_eV": 2.48, "onset_above_band_gap_eV": 0.37, "onset_of_direct_absorption_at_10_per_μm_eV": 3.03, "direct_absorption_at_589_nm_per_μm": 0, "efficiency_of_an_ideal_solar_cell_0.5_μm_thick_by_direct_absorption_percent": 11.6}, "ground_state": {"method": "r²SCAN+rVV10", "program": "dft", "energy_above_hull_meV_per_atom": 50, "magnetic_order": "none"}, "notes_on_the_results": {"notes": ["Every transition is moved up by 0.81 eV, which makes the least direct gap 2.17 eV, as in HSE06. The band gap in HSE06 is 2.11 eV, and without phonons nothing is absorbed between the two.", "The transition across r²SCAN+rVV10's least direct gap, at the zone-boundary point k = (0, 0, 1), is forbidden or nearly so: its Kane energy 2|p|²/m is under 0.01 eV. The first transition at that point whose mean Kane energy is 1 eV or more lies 2.28 eV higher.", "Direct absorption that is under 1 per μm, but can still matter in a thick piece, begins at the least direct gap of 2.17 eV.", "Some polarisation reaches 1 per μm at 2.40 eV, and at 2.51 eV all of them do, a spread of 0.11 eV. By axis, it is first reached at 2.51 eV along a, 2.40 eV along b and 2.48 eV along c.", "Up to 9 eV, the mean ε₂, smoothed by 0.1 eV, has a peak of 12 at 5.9 eV.", "The mean index rises by 0.2192 from 656 to 486 nm, for an Abbe number of 7.6, which doesn't count, since the crystal absorbs at or near those wavelengths.", "Sunlight (AM1.5G) offers 12.3 mA/cm² above the band gap of 2.11 eV, of which a film 500 nm thick on a mirror, with no reflection at its front, absorbs 7.0 by direct transitions. With only the radiative loss of a perfect absorber with that gap, a film's efficiency would be 11.6%.", "Spin–orbit coupling, which is left out, narrows the least direct gap by 0.19 eV, and may move the onsets by as much. The absorption at 589 nm could then be much stronger."]}, "run_times": {"this_property": ["HSE06 single point with band energies (14 atoms, 48 k-points, bands at 5 k-points): 1.9 min on 16 vCPUs (AMD EPYC).", "r²SCAN+rVV10 single point with independent-particle optics (14 atoms, 48 k-points, 145 bands, k·p interpolation between the k-points): 2.1 min on 4 vCPUs (Intel Xeon).", "r²SCAN+rVV10 single point with independent-particle optics (14 atoms, 48 k-points, 1 k-point for the optics, 46 empty bands): 63 s on 4 vCPUs (Intel Xeon).", "Together these used 43 vCPU-minutes."]}}